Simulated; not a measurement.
{"formula": "TiFeRuSn", "space_group": "F-43m", "property": "relaxed structure and formation energy", "method": {"name": "r²SCAN", "program": "dft", "known_error": "On alloys and other crystals with few anions or none in our tests, it missed measured formation enthalpies by 0.05 eV per atom and volumes by 1.5% on average. Its competing phases and elements may have used one too. Put on one zero, their energies agreed within 0.13 meV per atom in nine of ten, but about one magnetic run in fifty ended in another state."}, "notes": ["A learned potential took the relaxation's first steps, and DFT finished it. No distortion of lower symmetry was looked for, except any that an order of spins or orbitals brings, so the crystal may be unstable against one.", "The values with spin–orbit coupling rest on a further run, with no atom moved and the spins started along c. All the others leave it out.", "The hull is built from a list of measured and predicted phases of these elements, in the same method. Most of those were relaxed by a learned potential and then loosely by DFT, which in a few left the potential's cell as it was.", "In our tests the cohesive energies of 22 transition metals missed by 0.4 eV per atom on average, and a compound carries its elements' errors in proportion.", "Our list of phases has no other structure of this formula, so none was compared.", "r²SCAN puts the magnetic metals Cr, Fe and Co too low in energy beside many of their compounds, so one that has been made can seem unstable, most of all where that element is among its competing phases. In our tests, the formation energies of CoSb, Co₂P, Zr₂Co, HfCo₂, FeGe, FeSi and Cr₃Si lay about 0.1 to 0.2 eV per atom above measured ones, but those of Pt's alloys with Cr or Fe (CrPt₃, FePt, FePt₃ and Fe₃Pt) lay about as far below.", "Its gap is called direct or indirect in the zone of the magnetic cell, which is twice as large as the crystal's primitive cell and folds its bands.", "r²SCAN can choose the wrong magnetic order, or give one to a crystal that really has none."], "caution": "Some of these results are doubtful; see the notes after them.", "values": {"formation_energy_eV_per_atom": -0.337, "energy_above_hull_meV_per_atom": 83, "cohesive_energy_eV_per_atom": 5.06, "band_gap_eV": 0.13, "gap_is_direct": false, "least_direct_gap_eV": 0.16, "density_g_per_cm3": 9.2, "volume_Å3_per_atom": 14.59, "magnetic_order": "antiferromagnetic", "kind_of_order_is_decided_in_this_method": true, "net_moment_μB_per_formula_unit": 0.0, "formation_energy_with_spin_orbit_eV_per_atom": -0.335, "band_gap_with_spin_orbit_eV": 0.12, "dimensions_of_bonding": 3, "is_polar": false, "nearest_neighbours_Å": {"Fe–Sn": 2.67, "Ti–Fe": 2.67, "Ti–Ru": 2.67}, "neighbours": {"Ti": "4 Fe at 2.67 Å, 4 Ru at 2.67 Å and 6 Sn at 3.08 Å", "Fe": "4 Sn at 2.67 Å, 4 Ti at 2.67 Å and 6 Ru at 3.08 Å", "Ru": "4 Ti at 2.67 Å, 4 Sn at 2.67 Å and 6 Fe at 3.08 Å", "Sn": "4 Fe at 2.67 Å, 4 Ru at 2.67 Å and 6 Ti at 3.08 Å"}, "lowest_mixture_of_other_formulas": [{"formula": "TiRu", "space_group": "Pm-3m", "share_of_atoms": 0.5, "formation_energy_eV_per_atom": -0.839, "structure_is_from": "the Materials Project"}, {"formula": "Fe", "share_of_atoms": 0.25}, {"formula": "Sn", "share_of_atoms": 0.25}], "energy_above_that_mixture_meV_per_atom": 83}, "structure": {"cell": {"a": 6.158}, "sites": [["Ti", "4a", 0, 0, 0], ["Fe", "4c", 0.25, 0.25, 0.25], ["Ru", "4d", 0.75, 0.75, 0.75], ["Sn", "4b", 0.5, 0.5, 0.5]], "relaxed_in": "r²SCAN", "before_relaxation": {"source": "a calculated one from the Open Quantum Materials Database", "space_group": "F-43m", "cell": {"a": 6.173}, "sites": [["Ti", "4a", 0, 0, 0], ["Fe", "4c", 0.25, 0.25, 0.25], ["Ru", "4d", 0.75, 0.75, 0.75], ["Sn", "4b", 0.5, 0.5, 0.5]]}}, "notes_on_the_results": {"notes": ["The formation energy is relative to ω-Ti (lower in r²SCAN than its usual form), ferromagnetic bcc Fe, hcp Ru and grey Sn.", "Spin–orbit coupling changes the gap little, and narrows the direct gaps little on average, so the bands are taken not to be inverted by it.", "Calculated moments can open a gap as narrow as this crystal's in one that is really a metal, as r²SCAN's do in TaSe₂, though a real gap may also be wider."]}, "run_times": {"relaxation_and_ground_state": ["The learned potential PET-OMat, first guess at the structure, which DFT may not use (4 atoms): 10 s on 4 vCPUs (Intel Xeon).", "r²SCAN single point, 9 runs: from 5 s (4 atoms, 6×6×6 k-mesh, light settings) to 30 s (8 atoms, 392 k-points, spin-polarised) on 4 vCPUs (AMD EPYC), summing to 94 s.", "r²SCAN relaxation, 4 runs (4 atoms): from 8 s (7×7×7 k-mesh, 5 steps) to 17 s (8×8×8 k-mesh, spin-polarised, 7 steps) on 4 vCPUs (AMD EPYC), summing to 48 s.", "r²SCAN relaxation, 3 runs (8 atoms, 256 k-points, spin-polarised): from 18 s (6 steps) to 35 s (9 steps) on 16 vCPUs (AMD EPYC), summing to 86 s.", "r²SCAN single point, 2 runs (spin-polarised, light settings): 13 s (4 atoms, 8×8×8 k-mesh) and 37 s (8 atoms, 256 k-points) on 4 vCPUs (AMD EPYC).", "r²SCAN single point with band energies (8 atoms, 392 k-points, bands at 99 k-points, spin-polarised): 21 s on 16 vCPUs (AMD EPYC).", "r²SCAN single point with band energies, 3 runs (8 atoms, spin-polarised): from 15 s (108 k-points, bands at 9 k-points) to 32 s (392 k-points, bands at 3 k-points) on 4 vCPUs (AMD EPYC), summing to 77 s.", "r²SCAN+SOC single point with band energies (8 atoms, 108 k-points, bands at 9 k-points): 2.9 min on 4 vCPUs (AMD EPYC).", "r²SCAN+SOC single point with band energies (8 atoms, 108 k-points, with a search for the band edges over many further k-points): 3.0 min on 16 vCPUs (AMD EPYC).", "Together these used 1.8 vCPU-hours."]}}